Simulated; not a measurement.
{"formula": "Rb2B12H12", "space_group": "Fm-3", "property": "surface energy and band edges", "of": {"face": "(1 1 1)", "termination": "3 H, with Rb at 0.73 Å beneath it as cut"}, "method": {"name": "r²SCAN on a slab, with HSE06 for the band edges that are marked so", "program": "dft", "known_error": "In our tests on ten faces, ionisation energies were on average 0.4 eV off in HSE06 and 0.8 in r²SCAN, and up to 1.1 and 1.7 too low (MgO), and seven faces' affinities 0.3 and 0.4 eV off on average, and up to 0.9 and 1.2; the surface energy is untested."}, "notes": ["The cut breaks 11.8 Rb–H (2.98 Å) bonds per nm², for the two new faces together.", "The slab is bare and stoichiometric. A learned potential (PET-OMat) chose its cut and starting positions, from which r²SCAN relaxed it, with its middle held. A reconstruction may have been missed.", "The remaining notes are on the crystal's structure and ground state.", "The gap in r²SCAN is typically 20 to 30% too narrow, by our tests."], "caution": "Some of these results are doubtful; see the notes after them.", "values": {"surface_energy_J_per_m2": 0.081, "ionisation_energy_eV": 6.98, "electron_affinity_eV": 0.95, "ionisation_energy_hse06_eV": 7.47, "electron_affinity_hse06_eV": 0.8, "gap_at_face_eV": 6.02, "tensile_surface_stress_averaged_over_directions_N_per_m": 0.1, "outer_atoms_move_out_from_slab_middle_A": {"H": 0.01}}, "structure": {"cell": {"a": 10.843}, "sites": [["Rb", "8c", 0.25, 0.25, 0.25], ["B", "48h", 0, 0.0816, 0.1326], ["H", "48h", 0, 0.1384, 0.2273]], "relaxed_in": "r²SCAN", "starting_structure": "a measured one from the Crystallography Open Database", "slab": {"atoms": 78, "thickness_A": 18.8, "surface_cell": {"a": 7.67, "b": 7.67, "gamma": 120.0}}}, "ground_state": {"method": "r²SCAN", "program": "dft", "energy_above_hull_meV_per_atom": 0, "magnetic_order": "none"}, "notes_on_the_results": {"notes": ["The face is weakly bound and r²SCAN lacks long-range dispersion forces, so its surface energy may be too low.", "The gap is wider than any in our tests, so the band edges may be off by more than in those."]}, "run_times": {"this_property": ["The learned potential PET-OMat, first guess at the structure, which DFT may not use (26 atoms): 10 s on 4 vCPUs (AMD EPYC).", "The learned potential PET-OMat, screening and relaxations of candidate slabs, 5 runs: from 9 s (at most 128 atoms) to 4.8 min (at most 200 atoms, 4 faces) on 16 vCPUs (AMD EPYC), summing to 14 min.", "r²SCAN relaxation in a fixed cell, 6 runs (cell with vacuum): from 12 s (52 atoms, 9 k-points, 4 steps) to 72 s (208 atoms, 3 k-points, 6 steps) on 16 vCPUs (AMD EPYC), summing to 3.4 min.", "r²SCAN single point, 8 runs (cell with vacuum): from 9 s (52 atoms, 9 k-points) to 80 s (208 atoms, 6 k-points) on 16 vCPUs (AMD EPYC), summing to 4.0 min.", "r²SCAN single point, 4 runs: from 10 s (26 atoms, 42 k-points) to 16 s (26 atoms, 60 k-points) on 4 vCPUs (AMD EPYC), summing to 51 s.", "r²SCAN single point with band energies, 3 runs (cell with vacuum): from 16 s (78 atoms, 9 k-points, bands at 8 k-points) to 2.6 min (208 atoms, 6 k-points, bands at 17 k-points) on 16 vCPUs (AMD EPYC), summing to 3.7 min.", "r²SCAN single point with band energies, 2 runs (26 atoms, bands at 1 k-point): 7 s (16 k-points) and 8 s (3×3×3 k-mesh) on 4 vCPUs (AMD EPYC).", "HSE06 single point with band energies (26 atoms, 16 k-points, bands at 2 k-points): 11 s on 16 vCPUs (AMD EPYC).", "HSE06 single point, 3 runs (cell with vacuum): from 19 s (52 atoms, 4 k-points) to 77 s (130 atoms, 2 k-points) on 16 vCPUs (AMD EPYC), summing to 2.7 min.", "Together these used 7.4 vCPU-hours.", "These runs were for 3 cuts of its faces together."]}}